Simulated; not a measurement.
{"formula": "NaLiUI6", "space_group": "P-31c", "property": "relaxed structure and formation energy", "method": {"name": "r²SCAN+U (U = 1 eV on uranium)", "program": "dft", "known_error": "On oxides and halides of Ce and uranium in our tests, it missed measured formation enthalpies by 0.04 eV per atom on average."}, "notes": ["A learned potential took the relaxation's first steps, and DFT finished it. No distortion of lower symmetry was looked for, except any that an order of spins or orbitals brings, so the crystal may be unstable against one.", "The values with spin–orbit coupling rest on a further run, with no atom moved and the spins started along c. All the others leave it out.", "The hull is built from a list of measured and predicted phases of these elements, in the same method. Most of those were relaxed by a learned potential and then loosely by DFT, which in a few left the potential's cell as it was.", "The energies of the metals with a U, and of O₂, F₂ and Cl₂, each have a shift that is fitted to measured formation enthalpies.", "The formation energy is relative to bcc Na, bcc Li, uranium's fitted energy and solid I₂.", "Our list of phases has no other structure of this formula, so none was compared.", "The moments on uranium are the spins alone, without the orbital moment, which opposes the spin and is usually as large or larger. The real moments on uranium, and their order, may be quite different, or they may vanish.", "Uranium has no stable isotope, so this crystal is radioactive.", "Its gap is called direct or indirect in the zone of the magnetic cell, which is twice as large as the crystal's primitive cell and folds its bands.", "The formation energy isn't corrected for spin–orbit coupling.", "In our tests on UO₂, CeO₂ and CeF₃, the gap in r²SCAN+U was about 1 to 3 eV too narrow (against the measured gaps in Chen and Kaltsoyannis, J. Phys. Chem. C 126, 11426, 2022; Lukens et al., Chemical Science, 2023; and Itoh et al., Journal of Luminescence, 2009).", "With spin–orbit coupling a gap in r²SCAN+U is usually too narrow, so it needn't be nearer the real one than the gap without.", "r²SCAN+U can choose the wrong magnetic order, or give one to a crystal that really has none."], "caution": "Some of these results are doubtful; see the notes after them.", "values": {"formation_energy_eV_per_atom": -1.24, "energy_above_hull_meV_per_atom": 19, "band_gap_eV": 1.39, "gap_is_direct": false, "least_direct_gap_eV": 1.42, "density_g_per_cm3": 4.75, "volume_Å3_per_atom": 40.0, "magnetic_order": "antiferromagnetic", "kind_of_order_is_decided_in_this_method": false, "net_moment_μB_per_formula_unit": 0.0, "band_gap_with_spin_orbit_eV": 1.09, "dimensions_of_bonding": 3, "is_polar": false, "nearest_neighbours_Å": {"Li–I": 3.03, "U–I": 3.03, "Na–I": 3.24}, "neighbours": {"Na": "6 I at 3.24 Å [NaI₆ octahedron]", "Li": "6 I at 3.03 Å [LiI₆ octahedron]", "U": "6 I at 3.03 Å [UI₆ octahedron]", "I": "1 U at 3.03 Å, 1 Li at 3.03 Å and 1 Na at 3.24 Å"}, "lowest_mixture_of_other_formulas": [{"formula": "Li2UI6", "space_group": "P-31c", "share_of_atoms": 0.5, "formation_energy_eV_per_atom": -1.235, "structure_is_from": "the Materials Project"}, {"formula": "Na2UI6", "space_group": "R-3", "share_of_atoms": 0.5, "formation_energy_eV_per_atom": -1.282, "structure_is_from": "the Materials Project"}], "energy_above_that_mixture_meV_per_atom": 19}, "structure": {"cell": {"a": 7.597, "c": 14.406}, "sites": [["Na", "2b", 0, 0, 0], ["Li", "2c", "1/3", "2/3", 0.25], ["U", "2d", "2/3", "1/3", 0.25], ["I", "12i", 0.0001, 0.3503, 0.6286]], "relaxed_in": "r²SCAN+U (U = 1 eV on uranium)", "before_relaxation": {"source": "a calculated one from the Alexandria database", "space_group": "P-31c", "cell": {"a": 7.635, "c": 14.588}, "sites": [["Na", "2b", 0, 0, 0], ["Li", "2c", "1/3", "2/3", 0.25], ["U", "2d", "2/3", "1/3", 0.25], ["I", "12i", 0.0014, 0.3529, 0.6305]]}}, "notes_on_the_results": {"notes": ["Through its 6 I, Na shares corners with 6 Li and 6 U. Through its 6 I, Li shares edges with 3 U, and corners with 6 Na. Through its 6 I, U shares edges with 3 Li, and corners with 6 Na.", "The magnetic order is undecided, since the lowest states are too close to rank with confidence. The spins lie 7.6 Å or more apart and hardly couple, so they would be paramagnetic at all but the lowest temperatures.", "The gap depends on the order: in r²SCAN+U and on the same k-points, another state, with a net moment of 2.0 μB per formula unit, has a gap that is 0.07 eV narrower.", "Occupations of the f shells' natural orbitals, out of 1 for each spin, with U = 1 eV on uranium: U, majority 1.00 × 2, 0.18 × 2, 0.07, 0.04 × 2 and minority 0.08 × 3, 0.03 × 2, 0.02, 0.00. These 5f orbitals are found without spin–orbit coupling, which would mix them, so the real states are combinations of them.", "The electrons with a U may settle in several states, and this is the lowest that a search found in this cell.", "Its band edges weren't searched for again with spin–orbit coupling, so its gap with that may be too wide."]}, "run_times": {"relaxation_and_ground_state": ["The learned potential PET-OMat, first guess at the structure, which DFT may not use (18 atoms): 11 s on 4 vCPUs (AMD EPYC).", "r²SCAN+U single point, 7 runs (18 atoms): from 68 s (12 k-points, light settings) to 4.2 min (18 k-points, spin-polarised) on 4 vCPUs (Intel Xeon), summing to 13 min.", "r²SCAN+U single point, 6 runs (36 atoms, spin-polarised, light settings): from 16 s (4 k-points) to 2.6 min (16 k-points) on 16 vCPUs, summing to 5.2 min.", "r²SCAN+U search for the lowest filling of the orbitals, 2 runs (spin-polarised, light settings): 95 s (36 atoms, 2 k-points) and 12 min (18 atoms, 4 k-points) on 4 vCPUs.", "r²SCAN+U relaxation, 4 runs (spin-polarised): from 85 s (18 atoms, 75 k-points, 2 steps) to 11 min (36 atoms, 54 k-points, 2 steps) on 16 vCPUs (Intel Xeon), summing to 17 min.", "r²SCAN+U single point with band energies, 3 runs (36 atoms, spin-polarised): from 2.4 min (4 k-points, bands at 12 k-points) to 10 min (54 k-points, bands at 64 k-points) on 16 vCPUs (Intel Xeon), summing to 17 min.", "r²SCAN+U single point with band energies (36 atoms, 54 k-points, bands at 46 k-points, spin-polarised): 3.9 min on 32 vCPUs (Intel Xeon).", "r²SCAN+U+SOC single point with band energies (36 atoms, 4 k-points, bands at 12 k-points): 9.1 min on 32 vCPUs (AMD EPYC).", "Together these used 19 vCPU-hours."]}}